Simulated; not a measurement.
{"material": "amorphous Ge₀.₆Al₀.₄O₁.₈ on 4H-SiC", "family": "amorphous insulators on GaN and silicon carbide", "design": {"channel": "4H-SiC", "host": "Ge", "guest": "Al", "share": 0.4, "nitrogen": 0}, "what": "one cell of amorphous Ge₀.₆Al₀.₄O₁.₈", "formula": "Al16Ge24O72", "method": "Quenched from the melt with the learned potential PET-MAD, which also gave the vibrations, and relaxed with its cell in r²SCAN (our DFT code). The gap with vibrations is from one snapshot, so its difference from the gap at rest is noisy. A gap is at Γ. It passes over one filled level for every 20 anions, and up to as many empty ones that are spread over fewer than ten atoms. The optical permittivity is from r²SCAN in VASP.", "check_against_measurements": {"summary": "Barriers for holes were compared with 18 photoemission values from three groups, mostly of simple oxides on GaN. A change of insulator within one group's values was 0.63 eV off, against 1.03 eV for predicting no change, but among the metal oxides alone it was hardly better than predicting no change. Barriers for electrons failed the same check (1.6 eV off, no better than no change), and oxynitrides, the interface's own dipole and the other properties are unchecked.", "properties": {"barrier for holes": {"bar": "missed, with an error in a change of 0.63 eV, where 0.5 was allowed and predicting no change gives 1.03", "least_change_taken_as_resolved": "0.65 eV"}}, "failed": {"barrier for electrons": "an error in a change of 1.63 eV, against a bar of 0.50 and 1.60 for predicting no change"}}, "known_limit": "Against 12 measured cases on GaN and SiC, ten of this method's conduction edges were within about 0.8 eV, as often high as low. MgO's was about 3 eV too low, and that of an oxide of Al and Ti 1.5 eV too high. So a change in the barrier for electrons between insulators was no better than predicting none.", "caveats": ["By our own rule, a cell is partly crystallised if its cations' strongest Bragg peak is over half a perfect crystal's. Glassy ones have 0.15 to 0.4 of it, and some lie between.", "The hybrid's gaps of these glasses can miss those of real films by about 2 eV either way. Silica's is 9.9 eV against a measured 8.9 (Afanas'ev and Stesmans, 2000), and MgO's barriers on GaN are 2.3 eV for holes and 0.1 for electrons, against a measured 1.2 and 2.8 (Supardan and colleagues, 2019)."], "quench_ps": 15.0, "partly_crystallised": false, "density_g_cm3": 3.147, "optical_permittivity_zz": 2.445, "gap_ev": {"r2scan": 3.675, "hse06": 4.832, "dielectric_dependent_pbe0": 7.257, "dielectric_dependent_pbe0_with_vibrations": 6.938}, "cations": {"Al": {"anions_around": 4.188, "median_bond_angstrom": 1.771}, "Ge": {"anions_around": 4.042, "median_bond_angstrom": 1.747}}, "largest_force_left_ev_angstrom": 0.058, "structure_from_learned_potential": {"lattice_angstrom": [[12.076, 0.0, 0.0], [0.0, 12.076, 0.0], [0.0, 0.0, 12.076]], "sites_fractional": [["O", 0.9343, 0.8229, 0.9527], ["O", 0.5159, 0.7968, 0.0342], ["O", 0.2825, 0.2458, 0.3563], ["Ge", 0.7224, 0.181, 0.6012], ["O", 0.3299, 0.6026, 0.3973], ["Ge", 0.6736, 0.7524, 0.3344], ["Ge", 0.1557, 0.0327, 0.6276], ["O", 0.439, 0.4046, 0.7177], ["Ge", 0.4781, 0.2719, 0.6687], ["O", 0.3071, 0.7706, 0.7944], ["O", 0.2775, 0.977, 0.6874], ["O", 0.6406, 0.0692, 0.8568], ["O", 0.3293, 0.3334, 0.9322], ["O", 0.5374, 0.0082, 0.1088], ["O", 0.9888, 0.9374, 0.3037], ["Ge", 0.0743, 0.8423, 0.9685], ["Al", 0.2346, 0.5613, 0.499], ["Ge", 0.6436, 0.5395, 0.2122], ["O", 0.2467, 0.5378, 0.8103], ["Ge", 0.1158, 0.5989, 0.0769], ["O", 0.0969, 0.897, 0.1], ["Al", 0.128, 0.7863, 0.4958], ["Al", 0.9772, 0.9912, 0.4344], ["Ge", 0.7763, 0.3205, 0.172], ["O", 0.9619, 0.3729, 0.4578], ["O", 0.3288, 0.8879, 0.0162], ["O", 0.8164, 0.7346, 0.3542], ["O", 0.1486, 0.706, 0.9706], ["Al", 0.1828, 0.2271, 0.2531], ["O", 0.6548, 0.5476, 0.6965], ["O", 0.959, 0.0975, 0.1276], ["O", 0.0057, 0.3329, 0.678], ["Al", 0.7107, 0.9798, 0.4255], ["O", 0.4148, 0.2545, 0.5437], ["O", 0.8471, 0.9286, 0.4789], ["O", 0.0709, 0.1051, 0.7157], ["Ge", 0.8355, 0.0955, 0.0549], ["O", 0.6769, 0.0981, 0.4977], ["Al", 0.5222, 0.5391, 0.7477], ["O", 0.7128, 0.7479, 0.9529], ["O", 0.7528, 0.6154, 0.1471], ["Al", 0.1118, 0.2403, 0.6771], ["O", 0.9929, 0.7486, 0.5183], ["O", 0.556, 0.5992, 0.1074], ["O", 0.0958, 0.9426, 0.5274], ["Ge", 0.779, 0.6125, 0.6738], ["Ge", 0.9035, 0.3819, 0.593], ["Al", 0.4586, 0.5375, 0.015], ["Al", 0.2611, 0.6612, 0.8801], ["O", 0.2306, 0.2951, 0.7491], ["O", 0.7902, 0.8981, 0.7876], ["O", 0.4343, 0.1864, 0.7839], ["Ge", 0.277, 0.3846, 0.0564], ["O", 0.632, 0.8563, 0.4228], ["Ge", 0.6596, 0.9631, 0.1702], ["Ge", 0.5179, 0.0593, 0.7847], ["O", 0.6129, 0.6194, 0.3305], ["O", 0.1401, 0.9003, 0.8585], ["O", 0.6558, 0.3973, 0.2205], ["O", 0.3518, 0.6464, 0.9974], ["O", 0.8486, 0.4109, 0.0911], ["O", 0.7631, 0.7216, 0.5787], ["O", 0.7619, 0.9707, 0.0677], ["O", 0.4217, 0.6106, 0.6713], ["Ge", 0.2645, 0.688, 0.303], ["Al", 0.3024, 0.2159, 0.8598], ["O", 0.248, 0.4494, 0.5885], ["O", 0.8268, 0.2587, 0.2948], ["O", 0.223, 0.2778, 0.1288], ["O", 0.5143, 0.5345, 0.8874], ["O", 0.5128, 0.0242, 0.6487], ["Ge", 0.313, 0.1766, 0.4731], ["O", 0.2617, 0.0883, 0.8941], ["Al", 0.6461, 0.7178, 0.0724], ["O", 0.1904, 0.7918, 0.3685], ["Ge", 0.3773, 0.7645, 0.0797], ["O", 0.1492, 0.0882, 0.2475], ["O", 0.3918, 0.4526, 0.1076], ["Ge", 0.2869, 0.4344, 0.7232], ["O", 0.8738, 0.5187, 0.6158], ["O", 0.1672, 0.4776, 0.0208], ["O", 0.7915, 0.2987, 0.5578], ["O", 0.8665, 0.097, 0.913], ["Ge", 0.8226, 0.7824, 0.8716], ["O", 0.1833, 0.6213, 0.2009], ["O", 0.37, 0.7522, 0.2204], ["Al", 0.2773, 0.9505, 0.8548], ["O", 0.9285, 0.5124, 0.2773], ["Ge", 0.8591, 0.7767, 0.4861], ["O", 0.0651, 0.313, 0.2982], ["O", 0.8514, 0.669, 0.7866], ["O", 0.6167, 0.2455, 0.6806], ["O", 0.4416, 0.9656, 0.8646], ["O", 0.7099, 0.022, 0.2875], ["Ge", 0.3439, 0.7287, 0.657], ["Al", 0.4716, 0.9361, 0.0053], ["Ge", 0.9488, 0.253, 0.3676], ["Al", 0.883, 0.5411, 0.1473], ["O", 0.348, 0.0385, 0.4753], ["Al", 0.3963, 0.9644, 0.5877], ["O", 0.1157, 0.547, 0.4259], ["O", 0.1899, 0.1689, 0.5623], ["O", 0.7444, 0.2029, 0.0923], ["O", 0.4084, 0.8246, 0.5767], ["O", 0.9766, 0.6162, 0.0706], ["Ge", 0.7795, 0.039, 0.8146], ["Al", 0.031, 0.4624, 0.3564], ["O", 0.8076, 0.1091, 0.6924], ["O", 0.2172, 0.6952, 0.5813], ["Ge", 0.0513, 0.0012, 0.1915], ["O", 0.967, 0.1347, 0.4441], ["O", 0.6563, 0.8111, 0.1948]]}, "structure_after_r2scan": {"lattice_angstrom": [[12.124, 0.314, -0.215], [0.314, 11.778, -0.134], [-0.215, -0.134, 12.307]], "sites_fractional": [["O", 0.9289, 0.827, 0.9638], ["O", 0.5085, 0.7953, 0.0443], ["O", 0.2971, 0.235, 0.355], ["Ge", 0.7315, 0.1858, 0.6098], ["O", 0.3237, 0.5977, 0.3814], ["Ge", 0.6702, 0.7609, 0.3371], ["Ge", 0.1613, 0.0342, 0.6148], ["O", 0.447, 0.3997, 0.7214], ["Ge", 0.4864, 0.262, 0.6713], ["O", 0.2923, 0.7742, 0.7987], ["O", 0.2783, 0.9606, 0.6711], ["O", 0.6433, 0.077, 0.8545], ["O", 0.333, 0.311, 0.9445], ["O", 0.5361, 0.0156, 0.1016], ["O", 0.9813, 0.9461, 0.3019], ["Ge", 0.0683, 0.8473, 0.9737], ["Al", 0.2402, 0.5612, 0.4873], ["Ge", 0.6435, 0.5422, 0.2155], ["O", 0.2342, 0.5359, 0.803], ["Ge", 0.1076, 0.5927, 0.0681], ["O", 0.0987, 0.8923, 0.107], ["Al", 0.1214, 0.7841, 0.4903], ["Al", 0.9711, 0.9953, 0.4333], ["Ge", 0.7757, 0.3167, 0.1704], ["O", 0.9427, 0.3896, 0.448], ["O", 0.3244, 0.8918, 0.0055], ["O", 0.8097, 0.7284, 0.3702], ["O", 0.1419, 0.7041, 0.9703], ["Al", 0.1884, 0.2269, 0.2592], ["O", 0.6462, 0.5679, 0.6998], ["O", 0.9597, 0.0984, 0.1232], ["O", 0.0285, 0.3559, 0.6567], ["Al", 0.7039, 0.9933, 0.4249], ["O", 0.4256, 0.2446, 0.5455], ["O", 0.8433, 0.9366, 0.4753], ["O", 0.0828, 0.1189, 0.7008], ["Ge", 0.8329, 0.0898, 0.0558], ["O", 0.6765, 0.114, 0.5015], ["Al", 0.526, 0.5326, 0.758], ["O", 0.7077, 0.753, 0.9642], ["O", 0.7493, 0.6154, 0.1512], ["Al", 0.1299, 0.2511, 0.6631], ["O", 0.9906, 0.7512, 0.5238], ["O", 0.554, 0.5981, 0.109], ["O", 0.0923, 0.9432, 0.5205], ["Ge", 0.7716, 0.6249, 0.6813], ["Ge", 0.9082, 0.3936, 0.5879], ["Al", 0.4612, 0.5299, 0.0156], ["Al", 0.2515, 0.6572, 0.8796], ["O", 0.2466, 0.302, 0.7389], ["O", 0.7826, 0.8909, 0.7953], ["O", 0.4412, 0.1792, 0.7808], ["Ge", 0.2815, 0.3774, 0.0593], ["O", 0.6262, 0.8702, 0.4229], ["Ge", 0.6575, 0.972, 0.171], ["Ge", 0.5219, 0.044, 0.7872], ["O", 0.6083, 0.6285, 0.3287], ["O", 0.1271, 0.9078, 0.8678], ["O", 0.6597, 0.3972, 0.2263], ["O", 0.352, 0.6444, 0.9898], ["O", 0.842, 0.4038, 0.0887], ["O", 0.7633, 0.7432, 0.5952], ["O", 0.7643, 0.9658, 0.0784], ["O", 0.4056, 0.5985, 0.6941], ["Ge", 0.2517, 0.6874, 0.2914], ["Al", 0.3082, 0.2119, 0.8478], ["O", 0.2653, 0.4499, 0.5754], ["O", 0.8378, 0.2507, 0.2856], ["O", 0.22, 0.2896, 0.1427], ["O", 0.5224, 0.5213, 0.8946], ["O", 0.5189, 0.0132, 0.6513], ["Ge", 0.3279, 0.1659, 0.4711], ["O", 0.2702, 0.0804, 0.871], ["Al", 0.6433, 0.7176, 0.0785], ["O", 0.1768, 0.7905, 0.364], ["Ge", 0.3701, 0.7652, 0.0748], ["O", 0.1492, 0.0877, 0.25], ["O", 0.3955, 0.4492, 0.1055], ["Ge", 0.2989, 0.4461, 0.7109], ["O", 0.8629, 0.5311, 0.6129], ["O", 0.1754, 0.4763, 0.0091], ["O", 0.8039, 0.3001, 0.5727], ["O", 0.8646, 0.0904, 0.9184], ["Ge", 0.8166, 0.78, 0.8861], ["O", 0.1667, 0.6165, 0.1961], ["O", 0.3469, 0.7569, 0.21], ["Al", 0.2689, 0.9348, 0.8559], ["O", 0.9372, 0.5165, 0.2637], ["Ge", 0.8541, 0.7822, 0.4975], ["O", 0.0723, 0.314, 0.3143], ["O", 0.8446, 0.6616, 0.8016], ["O", 0.6271, 0.2563, 0.6861], ["O", 0.4552, 0.9486, 0.8631], ["O", 0.6973, 0.0355, 0.2902], ["Ge", 0.3382, 0.7284, 0.665], ["Al", 0.4679, 0.9367, 0.0043], ["Ge", 0.9528, 0.2577, 0.3696], ["Al", 0.881, 0.5371, 0.1385], ["O", 0.3636, 0.0226, 0.4726], ["Al", 0.4057, 0.9493, 0.588], ["O", 0.112, 0.5531, 0.4295], ["O", 0.2036, 0.1674, 0.5526], ["O", 0.7361, 0.1992, 0.0919], ["O", 0.4273, 0.8048, 0.5965], ["O", 0.9677, 0.6023, 0.0535], ["Ge", 0.7792, 0.037, 0.816], ["Al", 0.0292, 0.4681, 0.3572], ["O", 0.8132, 0.0981, 0.6956], ["O", 0.2224, 0.6988, 0.5741], ["Ge", 0.0499, 0.0021, 0.1963], ["O", 0.97, 0.1422, 0.4515], ["O", 0.6553, 0.8171, 0.1992]]}, "run_times": ["r²SCAN and HSE06 on the channel's crystal in our DFT code (8 atoms): 8 s on 16 vCPUs (Intel Xeon).", "melt, quench and vibrations of the glass with PET-MAD, 6 runs (112 atoms): 2,410 to 2,509 s each on 4 vCPUs (AMD EPYC).", "r²SCAN relaxation of the glass in our DFT code, 6 runs (112 atoms): 117 to 485 s each on 16 vCPUs (AMD EPYC, Intel Xeon).", "levels of the glass in our DFT code, once with HSE06 and twice with dielectric-dependent PBE0, 6 runs (112 atoms): 287 to 1,444 s each on 16 vCPUs (AMD EPYC, Intel Xeon).", "melt and quench of the insulator on the channel with PET-MAD, 10 runs (292 atoms): 1,281 to 2,148 s each on 16 vCPUs (AMD EPYC, Intel Xeon).", "r²SCAN relaxation of the stack in our DFT code, 10 runs (388 atoms): 254 to 782 s each on 16 vCPUs (Intel Xeon)."]}